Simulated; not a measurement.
{"formula": "In3AlAs4", "space_group": "P-43m", "property": "a dopant's or impurity's charge states, levels and formation energy", "of": {"defect": "F on As's site"}, "series": ["Guests on As's site in In3AlAs4 (P-43m)", "F on As's site in different crystals"], "results": {"r²SCAN+rVV10": {"method": {"name": "r²SCAN+rVV10 supercell at one k-point, searched from several starting structures in PBEsol, corrected for its size, and set against HSE06's band edges, with the energies of the states that are stable or nearly so from a larger supercell of 96 atoms at four k-points", "program": "VASP 6.6.1 for the supercells and the alignment of the band edges, and our DFT code for the host's permittivities, gap in HSE06 and competing phases, with our own scripts for the search, the relaxations and the size correction", "known_error": "As it's run here, against 16 measured levels of s and p elements on a site (12 in Si or Ge), this method was 0.09 eV off on average, or 7% of the gap (34% at worst), where guessing mid-gap is 31% off. That passed our mark. It gave no value for 2 more. The tests of the method as it's run here weren't blind: the calculation, and our rules for which values count, were refined after results on those cases had been seen, though nothing was fitted to them. Formation energies were checked only for 8 interstitial 3d metals in Si, and were 0.43 eV (16%) from measured ones on average, and mostly too low.", "formation_energies": "They are VASP's, all raised by 0.04 eV, which is our DFT code's difference from it on single points at a charge of 0, each with its own elements. That is because VASP's PAW files here are lighter."}, "values": {"host_band_gap_in_HSE06_eV": 1.04, "stable_charges": [2, 0], "transition_levels": [{"charges": "+2/0", "above_valence_band_eV": 0.37, "below_conduction_band_eV": 0.66}], "formation_energy_with_fermi_level_at_valence_band_top_eV": {"+2": 1.37, "+1": 2.0, "0": 2.12, "-1": 3.39, "-2": 4.74}, "formation_energy_with_fermi_level_in_mid_gap_eV": 2.12, "growth_for_these_energies": {"favours_the_defect": "most", "chemical_potentials_from_elements_at_0_K_eV": {"F": -5.05, "As": -0.72}, "in_equilibrium_with": ["the phases into which the crystal would decompose, in its place", "elemental In", "solid InAs from the Materials Project", "solid AlAs from the Materials Project", "solid AlF₃ from the Materials Project"]}}, "bader_charges": {"method": "Bader's partition of r²SCAN+rVV10's density in our DFT code, on VASP's structures and spins, in units of e. They are usually much smaller than formal charges.", "by_the_cell's_charge": {"+2": {"guest": -0.93, "atom_that_it_replaces": -1.15, "nearest_neighbours": [{"element": "Al", "count": 1, "mean_charge": 2.26, "in_the_perfect_crystal": 2.08}]}, "0": {"guest": -0.95, "atom_that_it_replaces": -1.15, "nearest_neighbours": [{"element": "Al", "count": 1, "mean_charge": 2.23, "in_the_perfect_crystal": 2.08}]}}}, "second_code": {"method": "Our DFT code repeated the stable states in r²SCAN+rVV10 as single points on VASP's structures and spins, with its own PAW files and its own energies of the elements. It then searched each for a lower electronic state, with the spin free and the atoms held. The structures, the band edges, any change in a larger supercell and any hydrogen-like estimate are taken from the first calculation, so those aren't checked.", "levels_above_valence_band": {"(+2/0)": {"VASP_eV": 0.37, "dft_eV": 0.39, "difference_as_percent_of_the_gap": 1.4}}, "formation_energy_from_the_elements_in_mid_gap": {"VASP_eV": -2.25, "dft_eV": -2.21, "difference_as_percent": 1.9}, "search_by_charge": {"+2": "It found no state more than 0.05 eV lower.", "0": "It found no state more than 0.05 eV lower."}}, "g0w0": {"method": "Our DFT code ran G₀W₀ from r²SCAN, without spin–orbit coupling, on the host's own cell, with a k-mesh of 3×3×3, and on the defect's closed shells, with the supercell's 48 sites and one k-point. A closed shell's quasiparticle gives the level with the atoms held, and our own code corrects that for the cell's size, taking its charge as a point. VASP's energy of the relaxation that follows is added where an electron leaves, and subtracted where one arrives. A level that takes several electrons at once is the mean of its steps. These levels weren't converged in the cell's size or checked against measurements, and a d or f level can depend strongly on the functional from which G₀W₀ starts.", "host's_gap_eV": 1.07, "levels": {"(+2/0)": {"r²SCAN+rVV10's_level_as_percent_of_HSE06's_gap": 36, "G₀W₀'s_level_above_its_valence_band_eV": 0.44, "as_percent_of_its_gap": 41, "steps": [{"from_charge": 2, "to_charge": 1, "G₀W₀'s_level_with_the_atoms_held_eV": 1.33, "r²SCAN+rVV10's_relaxation_energy_eV": 0.51, "change_in_a_larger_supercell_eV": -0.04}, {"from_charge": 0, "to_charge": 1, "G₀W₀'s_level_with_the_atoms_held_eV": -0.29, "r²SCAN+rVV10's_relaxation_energy_eV": 0.37}]}}}}, "HSE06": {"method": {"name": "HSE06 supercell at one k-point, with the atoms relaxed from where r²SCAN+rVV10 left them after a search in PBEsol, and corrected for its size, with r²SCAN+rVV10's changes of energy in a larger supercell of 96 atoms at four k-points", "program": "Our DFT code, after the semilocal runs in VASP 6.6.1, with our own scripts for the search, the relaxations and the size correction", "known_error": "As it's run here, against 18 measured levels of s and p elements on a site (13 in Si or Ge), this method was 0.08 eV off on average, or 9% of the gap (36% at worst), and mostly too high, where guessing mid-gap is 32% off. That passed our mark. The tests of the method as it's run here weren't blind: the calculation, and our rules for which values count, were refined after results on those cases had been seen, though nothing was fitted to them."}, "values": {"host_band_gap_eV": 1.04, "stable_charges": [2, 0], "transition_levels": [{"charges": "+2/0", "above_valence_band_eV": 0.52, "below_conduction_band_eV": 0.52}]}}, "DD-RSH-CAM": {"method": {"name": "DD-RSH-CAM supercell at one k-point, with the atoms relaxed from where r²SCAN+rVV10 left them after a search in PBEsol, and corrected for its size, with r²SCAN+rVV10's changes of energy in a larger supercell of 96 atoms at four k-points", "program": "Our DFT code, after the semilocal runs in VASP 6.6.1, with our own scripts for the search, the relaxations and the size correction", "known_error": "As it's run here, against 16 measured levels of s and p elements on a site (13 in Si or Ge), this method was 0.10 eV off on average, or 10% of the gap (42% at worst), and mostly too high, where guessing mid-gap is 31% off. That passed our mark. It gave no value for 2 more. The tests of the method as it's run here weren't blind: the calculation, and our rules for which values count, were refined after results on those cases had been seen, though nothing was fitted to them."}, "values": {"host_band_gap_eV": 1.15, "stable_charges": [2, 0], "transition_levels": [{"charges": "+2/0", "above_valence_band_eV": 0.47, "below_conduction_band_eV": 0.68}]}}}, "formation_energy_from_the_elements_in_mid_gap": {"about": "The guest comes from its element at 0 K, and any atom that it replaces returns to its own, so no compound limits their chemical potentials. The Fermi level is in the middle of HSE06's gap, and each method has its own lowest charge there. The elements have r²SCAN's structures and magnetic orders in each method, but for weak moments and moves worth under 0.05 eV, and any change that r²SCAN found in a larger supercell is added in each. Unless it's noted otherwise, the r²SCAN and rev-vdW-DF2 values are VASP's, shifted by our DFT code's difference from it on single points in r²SCAN. The HSE06 value comes from the same code and supercells as its levels, with no dispersion forces. The rev-vdW-DF2 value comes from single points in VASP on r²SCAN's structures and spins, at each charge within 0.5 eV of the lowest in r²SCAN. HSE06's and rev-vdW-DF2's formation energies haven't been checked against measurements.", "r²SCAN+rVV10": {"program": "VASP, shifted towards our DFT code", "charge": 0, "energy_eV": -2.21}, "HSE06": {"program": "our DFT code", "charge": 0, "energy_eV": -2.03, "by_charge_with_fermi_level_at_valence_band_top_eV": {"+2": -3.07, "0": -2.03}}, "rev-vdW-DF2": {"program": "VASP, shifted towards our DFT code", "charge": 0, "energy_eV": -2.53}, "agreement": {"on_the_sign": "they agree", "spread_eV": 0.5, "spread_as_percent_of_the_mean_size": 22}}, "explaining_quantities": {"about": "These are for the first supercell, and the charges that came out stable, except those whose energy is only an estimate. Each functional relaxes from the last one's structure, and stops once it's predicted to gain under 8 meV more (16 in r²SCAN, after its first step), so distances may be a few hundredths of an Å off its own minimum, or still the last one's. One k-point can split bonds that should be equal, by as much as 6% for a soft centre in a narrow gap, and so a splitting of that size doesn't show a real distortion. A guest's move off its site may be false too. Orbitals are Kohn–Sham ones at the supercell's one k-point, which misses the band edges, and count from that functional's own valence-band top with no correction for the cell's charge, so they aren't transition levels. The nearest atoms needn't all be bonded.", "host_band_edges_on_r²SCAN+rVV10's_structure_with_the_mean_potentials_aligned": {"r²SCAN+rVV10": {"valence_band_top_eV": 0.0, "conduction_band_bottom_eV": 0.74}, "HSE06": {"valence_band_top_eV": -0.17, "conduction_band_bottom_eV": 0.87}}, "host_static_permittivity_in_r²SCAN_principal_values": [13.6, 13.6, 13.6], "r²SCAN+rVV10": {"moments_and_shares": "within VASP's atomic spheres", "nearest_atoms_of_the_replaced_atom_Å": {"Al": [2.48], "In": [2.62, 2.62, 2.63]}, "by_charge": {"+2": {"no_atom_moved_in_this_functional": true, "nearest_atoms_Å": {"Al": [1.74], "In": [3.2, 3.24, 3.42]}, "guest_off_its_site_Å": 0.65, "largest_move_of_a_host_atom_Å": 0.41, "the_cell's_moment_μB": 0, "highest_filled_orbital": {"eV": -0.56, "percent_on_the_guest": 0}, "lowest_empty_orbital": {"eV": 1.27, "percent_on_the_guest": 2}}, "0": {"nearest_atoms_Å": {"Al": [1.75], "In": [2.73, 3.05, 3.08]}, "guest_off_its_site_Å": 1.12, "largest_move_of_a_host_atom_Å": 0.63, "the_cell's_moment_μB": 0, "highest_filled_orbital": {"eV": -0.29, "percent_on_the_guest": 2}, "lowest_empty_orbital": {"eV": 1.45, "percent_on_the_guest": 2}}}}, "HSE06": {"moments_and_shares": "Hirshfeld's and Voronoi's, in our DFT code", "nearest_atoms_of_the_replaced_atom_Å": {"Al": [2.48], "In": [2.62, 2.62, 2.63]}, "by_charge": {"+2": {"nearest_atoms_Å": {"Al": [1.74], "In": [3.25, 3.29], "As": [3.45]}, "guest_off_its_site_Å": 0.69, "largest_move_of_a_host_atom_Å": 0.43, "the_cell's_moment_μB": 0, "highest_filled_orbital": {"eV": -0.62, "percent_on_the_guest": 0}, "lowest_empty_orbital": {"eV": 1.71, "percent_on_the_guest": 9}}, "0": {"nearest_atoms_Å": {"Al": [1.74], "In": [2.74, 3.08, 3.11]}, "guest_off_its_site_Å": 1.13, "largest_move_of_a_host_atom_Å": 0.62, "the_cell's_moment_μB": 0, "highest_filled_orbital": {"eV": -0.29, "percent_on_the_guest": 3}, "lowest_empty_orbital": {"eV": 1.85, "percent_on_the_guest": 5}}}}, "DD-RSH-CAM": {"moments_and_shares": "Hirshfeld's and Voronoi's, in our DFT code", "nearest_atoms_of_the_replaced_atom_Å": {"Al": [2.48], "In": [2.62, 2.62, 2.63]}, "by_charge": {"+2": {"nearest_atoms_Å": {"Al": [1.7], "In": [3.3, 3.33], "As": [3.42]}, "guest_off_its_site_Å": 0.73, "largest_move_of_a_host_atom_Å": 0.42, "the_cell's_moment_μB": 0, "highest_filled_orbital": {"eV": -0.61, "percent_on_the_guest": 0}, "lowest_empty_orbital": {"eV": 1.72, "percent_on_the_guest": 9}}, "0": {"nearest_atoms_Å": {"Al": [1.71], "In": [2.73, 3.1, 3.13]}, "guest_off_its_site_Å": 1.15, "largest_move_of_a_host_atom_Å": 0.61, "the_cell's_moment_μB": 0, "highest_filled_orbital": {"eV": -0.28, "percent_on_the_guest": 3}, "lowest_empty_orbital": {"eV": 1.87, "percent_on_the_guest": 5}}}}}, "structure": {"host": {"relaxed_in": "r²SCAN+rVV10", "relaxed_by": "our DFT code", "cell": {"a": 5.973}, "sites": [["In", "3c", 0, 0.5, 0.5], ["Al", "1a", 0, 0, 0], ["As", "4e", 0.2392, 0.2392, 0.2392]], "starting_structure": "an ordered model of a disordered alloy, made by putting other elements into a structure from the Materials Project or the Crystallography Open Database and relaxing it with the learned potential PET-OMat"}, "defect_in_r²SCAN+rVV10": {"supercell_vectors_Å": [[-5.973, -5.973, 5.973], [-5.973, 5.973, 5.973], [-5.973, 0.0, -11.945]], "the_16_nearest_atoms_from_the_guest_by_charge_Å": {"+2": [["Al", -0.99, -1.06, -0.96], ["In", 2.15, 2.02, -1.23], ["In", -1.26, 2.04, 2.18], ["In", 2.21, -1.39, 2.21], ["As", -2.45, 0.27, -2.43], ["As", 0.38, -2.54, -2.41], ["As", -2.44, -2.54, 0.42], ["As", 0.32, 3.36, -2.44], ["As", -2.49, 3.37, 0.35], ["As", 3.52, 0.21, -2.46], ["As", -2.48, 0.21, 3.53], ["As", 3.52, -2.6, 0.35], ["As", 0.35, -2.59, 3.53], ["In", -1.07, 1.79, -4.02], ["In", -4.06, 1.78, -1.04], ["In", 1.92, -1.19, -4.02]], "0": [["Al", -0.63, -1.15, -1.15], ["In", -0.53, 1.9, 1.88], ["In", 2.63, -0.7, 1.38], ["In", 2.63, 1.43, -0.74], ["As", -1.91, 0.25, -2.69], ["As", -1.91, -2.69, 0.27], ["As", 0.99, -2.5, -2.52], ["As", -1.87, 0.23, 3.34], ["As", -1.86, 3.37, 0.22], ["In", -3.42, 1.76, -1.19], ["As", 1.17, -2.37, 3.09], ["As", 1.13, 3.14, -2.37], ["In", -3.44, -1.32, 1.9], ["In", -0.36, 1.82, -4.1], ["In", -0.35, -4.1, 1.82], ["As", 1.18, 3.33, 3.27]]}}}, "notes": {"on all the methods": ["Charges from +2 to −4 were calculated, in a supercell of 48 atoms whose images lie 10.3 Å apart. There, at one mean-value k-point, away from Γ, VASP relaxed 77 defect structures with PBEsol, and then, with r²SCAN+rVV10, the best at each charge that the defect held. A relaxation stops, often at its first step in the second functional, once it is predicted to gain under 4 meV more in the first or 8 meV in the second (16 after its first step), and that gain is counted. One that runs out of steps may have up to 50 meV left. The size correction (after Kumagai and Oba) uses a static permittivity of 13.6. Of the structures in PBEsol, 40 began from random distortions, at charges of +2, +1, 0 and −1. Where PBEsol left other forms near the best there, the lowest few were relaxed in r²SCAN+rVV10 too. Last, eight in PBEsol began from the best structure of a nearby charge. That stage found no clearly lower state that is counted.", "Only the nearest neighbours are listed, so longer bonds may be left out.", "Every value leaves out spin–orbit coupling, which in r²SCAN+rVV10 narrows the host's gap by 0.10 eV (14%).", "The host was relaxed with its symmetry kept. On a coarser k-mesh that both codes took, VASP's gap with the supercell's PAW files differs from our DFT code's in HSE06 by −0.013 eV (−1.3%), and in DD-RSH-CAM by −0.074 eV (−6.4%). The conduction-band bottom is set by our DFT code's gap, so depths below it from VASP's cells would change by as much against VASP's own.", "DD-RSH-CAM's share of exact exchange comes from the electronic permittivity in r²SCAN, and wasn't made self-consistent. Fitted to the screening in the random-phase approximation on r²SCAN's bands, its inverse range is 1.17 Å⁻¹.", "The search can still miss a lower structure. In 91 settled defects of a random sample, twelve further random starting structures at each charge that they held lowered the least energy at some Fermi level by over 0.1 eV in 11, in r²SCAN's first supercell. The median of those falls was 0.4 eV (17% of the gap), and the largest 1.9 eV. Counting unstable charges too, 27 of 424 states fell by over 0.1 eV. This record's values include no such further random structures.", "To scale any error here, 0.1 eV is 9.6% of this crystal's gap in HSE06. The tests and other runs of ours that the methods' notes cite mostly used earlier builds of the programs."], "on r²SCAN+rVV10": ["Aligned by the mean electrostatic potential, HSE06's valence-band top lies 0.17 eV below r²SCAN+rVV10's, and its conduction-band bottom 0.12 eV above r²SCAN+rVV10's, whose gap is 0.74 eV with the supercell's settings. Unless it is said below, a deep level stays put while those edges move, so its depth changes by that edge's shift.", "With r²SCAN+rVV10, VASP also relaxed the states that are stable or nearly so in a larger supercell, of 96 atoms whose images lie 14.6 Å apart, and corrected them likewise. That changed their energies by −0.08 eV at +2, −0.12 eV at +1, −0.04 eV at +1 with the electron trapped, −0.12 eV at 0 and −0.10 eV at −1. In that cell they and the perfect crystal were last relaxed with four k-points in place of one, which by itself changed their energies by up to 0.14 eV, except that a state with a trapped or a widely spread carrier kept one, and takes that change from a state without it. The results include those changes, while the structures and the relaxation that follows a capture are the first cell's. Any other charge takes the change of the nearest one that was repeated without a trapped carrier. Counting from the valence-band top, the first cell alone gave (+2/0) at 0.39 eV. A still larger cell might move the formation energy by up to as much again, either way.", "The level (+2/0) takes more than one electron at once (negative U), and there the charge +1 lies 0.26 eV higher. No negative state was found to be stable in the gap (though the crossing (0/−1) lies only 0.23 eV inside the conduction band).", "At a charge of +2, it has 1 Al at 1.74 Å, where As had 1 Al at 2.47 Å and 3 In at 2.63 Å (of which 3 In are now 3.20 to 3.42 Å away), and lies 0.7 Å off the site. At a charge of 0, it has 1 Al at 1.75 Å and 1 In at 2.73 Å, where As had 1 Al at 2.47 Å and 3 In at 2.63 Å (of which 2 In are now 3.05 to 3.08 Å away), and lies 1.1 Å off the site.", "At a charge of −2 it or the atoms near it can rearrange, but the best such structure that was found misses being stable by 0.55 eV where it comes nearest: it has 1 Al at 1.71 Å, where As had 1 Al at 2.47 Å and 3 In at 2.63 Å (of which 3 In are now 2.83 to 2.90 Å away), and lies 1.2 Å off the site, and one In atom has moved 0.9 Å towards the defect's site.", "These energies put the crystal 8 meV per atom above its competing phases of other formulas, which is within the functional's error, so it is taken as level with them, which narrows the chemical potentials' range or fixes them.", "At a charge of +1 the defect can capture a hole from the valence-band top, which frees 0.63 eV. The atoms then move, by 10.2 amu^½ Å in mass-weighted distance, and give 0.80 eV to phonons, which is more than that, so it gives off no light. Of that relaxation, 0.03 eV is the correction for the cell's size, mostly for the ions' polarisation beyond it. The motion and its forces are only those within the cell. By the forces that set off that motion, the phonons' mean energy is 11 meV, and so the Huang–Rhys factor is 73. The two states' parabolas cross 0.01 eV up, which is the classical barrier to capture without light. Any error in HSE06's gap passes into these energies. This capture is at the level (+2/+1), 0.63 eV above the valence-band top and 0.41 eV below the conduction-band bottom. That isn't among the levels above, since the state at a charge of +1 misses being stable by 0.26 eV where it comes nearest. In that state, with one unpaired electron and 44% of the atoms' spin on two In, it has 1 Al at 1.76 Å and 1 In at 2.73 Å, where As had 1 Al at 2.47 Å and 3 In at 2.63 Å (of which 2 In are now 3.14 to 3.17 Å away), and lies 0.9 Å off the site. Stiff modes rule the phonons' mean energy, so the Huang–Rhys factor is a lower bound. In our tests of an earlier version of this method in GaN, emission peaks were 0.15 to 0.9 eV too low, or 4 to 26% of its gap.", "With the Fermi level at the valence-band top, the formation energy is 6.97 eV at a charge of −3 and 9.21 eV at −4. By these runs those charges are never stable, and in a larger cell the defect may not keep them.", "F₂ is taken as no richer than at 1000 K and 1 bar, and all else is at 0 K.", "The chemical potentials rest on energies at 0 K in r²SCAN+rVV10, by our DFT code, of the elements, the host and any competing phases, each relaxed within its symmetry and searched for lower magnetic states in small cells. Those phases were picked from lists of known and predicted crystals by earlier calculations and learned potentials' estimates, so one may have been missed. Unmeasured cells that seem to be only the host with a little of the guest weren't counted."], "on HSE06": ["Our DFT code then relaxed the perfect cell and eight of the defect's structures in HSE06, on the same lattice but without dispersion forces. The perfect cell's atoms hardly moved. The valence-band top and the gap of 1.04 eV are HSE06's by our DFT code for the crystal's own cell, whose atoms were relaxed likewise, but on a k-mesh and with its symmetry kept. That hardly changed the gap.", "At each structure's end our DFT code searched for a lower electronic state, with the net spin free. The atoms were held in that search, so it can miss a state that is lower only once they have moved. For the states that count it found none more than 0.03 eV lower.", "With r²SCAN+rVV10, VASP also relaxed the states that are stable or nearly so in a larger supercell, of 96 atoms whose images lie 14.6 Å apart, and corrected them likewise. That changed their energies by −0.08 eV at +2, −0.12 eV at +1, −0.12 eV at 0 and −0.10 eV at −1. In that cell they and the perfect crystal were last relaxed with four k-points in place of one, which by itself changed their energies by up to 0.14 eV, except that a state with a trapped or a widely spread carrier kept one, and takes that change from a state without it. HSE06 wasn't run in that cell, and its energies at those charges are given the same changes. Any other charge takes the change of the nearest one that was repeated without a trapped carrier. Where its own electron is spread and not trapped, that state takes the change of the one without it.", "As the Fermi level rises through the gap, the defect's charge goes from +2 to 0. (+2/0) lies 0.52 eV above the valence-band top and 0.52 eV below the conduction-band bottom. It takes more than one electron at once (negative U), and there the charge +1 lies 0.32 eV higher. No negative state was found to be stable in the gap (though the crossing (0/−1) lies only 0.34 eV inside the conduction band).", "Counting from the valence-band top, the study from r²SCAN+rVV10's energies, in the same gap, has (+2/0) at 0.37 eV.", "At a charge of +2, it has 1 Al at 1.74 Å, where As had 1 Al at 2.47 Å and 3 In at 2.63 Å (of which 3 In are now 3.25 to 3.46 Å away), and lies 0.7 Å off the site. At a charge of 0, it has 1 Al at 1.74 Å and 1 In at 2.74 Å, where As had 1 Al at 2.47 Å and 3 In at 2.63 Å (of which 2 In are now 3.08 to 3.11 Å away), and lies 1.1 Å off the site.", "At a charge of −2 it can rearrange, but the best such structure that was found misses being stable by 0.71 eV where it comes nearest: it has 1 Al at 1.71 Å, where As had 1 Al at 2.47 Å and 3 In at 2.63 Å (of which 3 In are now 2.84 to 2.93 Å away), and lies 1.2 Å off the site, and one In atom has moved 0.9 Å towards the defect's site.", "The defect's own relaxation in HSE06 gained 0.02 eV at +2, 0.04 eV at +1, 0.01 eV at 0, 0.02 eV at −1, 0.02 eV at −2, 0.02 eV at −3 and 0.02 eV at −4.", "The following capture's numbers are only for information, and aren't settled, since one of its two states isn't counted as stable. At a charge of +1 the defect can capture a hole from the valence-band top, which frees 0.84 eV. The atoms then move, by 8.9 amu^½ Å in mass-weighted distance, and give 0.79 eV to phonons, so the emission peaks at 0.05 eV. Of that relaxation, 0.05 eV is the correction for the cell's size, mostly for the ions' polarisation beyond it. The motion and its forces are only those within the cell. By the forces that set off that motion, the phonons' mean energy is 12 meV, and so the Huang–Rhys factor is 64. That makes the band 0.23 eV wide at half its height in the cold, and 0.48 eV at 300 K. The two states' parabolas cross 0.00 eV up, which is the classical barrier to capture without light. Any error in HSE06's gap passes into these energies. This capture is at the level (+2/+1), 0.84 eV above the valence-band top and 0.20 eV below the conduction-band bottom. That isn't among the levels above, since the state at a charge of +1 misses being stable by 0.32 eV where it comes nearest. In that state, with one unpaired electron and 48% of the atoms' spin on two In, it has 1 Al at 1.75 Å and 1 In at 2.82 Å, where As had 1 Al at 2.47 Å and 3 In at 2.63 Å (of which 2 In are now 3.25 Å away), and lies 0.9 Å off the site."], "on DD-RSH-CAM": ["Our DFT code then relaxed the perfect cell and eight of the defect's structures in DD-RSH-CAM, on the same lattice but without dispersion forces. The perfect cell's atoms hardly moved. The valence-band top and the gap of 1.15 eV are DD-RSH-CAM's by our DFT code for the crystal's own cell, whose atoms were relaxed likewise, but on a k-mesh and with its symmetry kept. That hardly changed the gap. DD-RSH-CAM's share of exact exchange falls from 100% at short range to 9% at long range, which is the inverse of the crystal's electronic permittivity, and is half way between at 0.4 Å.", "At each structure's end our DFT code searched for a lower electronic state, with the net spin free. The atoms were held in that search, so it can miss a state that is lower only once they have moved. For the states that count it found none more than 0.03 eV lower.", "With r²SCAN+rVV10, VASP also relaxed the states that are stable or nearly so in a larger supercell, of 96 atoms whose images lie 14.6 Å apart, and corrected them likewise. That changed their energies by −0.08 eV at +2, −0.12 eV at +1, −0.12 eV at 0 and −0.10 eV at −1. In that cell they and the perfect crystal were last relaxed with four k-points in place of one, which by itself changed their energies by up to 0.14 eV, except that a state with a trapped or a widely spread carrier kept one, and takes that change from a state without it. DD-RSH-CAM wasn't run in that cell, and its energies at those charges are given the same changes. Any other charge takes the change of the nearest one that was repeated without a trapped carrier. Where its own electron is spread and not trapped, that state takes the change of the one without it.", "As the Fermi level rises through the gap, the defect's charge goes from +2 to 0. (+2/0) lies 0.47 eV above the valence-band top and 0.68 eV below the conduction-band bottom. It takes more than one electron at once (negative U), and there the charge +1 lies 0.30 eV higher. No negative state was found to be stable in the gap (though the crossing (0/−1) lies only 0.20 eV inside the conduction band).", "Counting from the valence-band top, the study from r²SCAN+rVV10's energies, in HSE06's gap of 1.0 eV, has (+2/0) at 0.37 eV. That puts (+2/0) 0.66 eV below HSE06's conduction-band bottom.", "At a charge of +2, it has 1 Al at 1.70 Å, where As had 1 Al at 2.47 Å and 3 In at 2.63 Å (of which 3 In are now 3.30 to 3.44 Å away), and lies 0.7 Å off the site. At a charge of 0, it has 1 Al at 1.71 Å and 1 In at 2.73 Å, where As had 1 Al at 2.47 Å and 3 In at 2.63 Å (of which 2 In are now 3.10 to 3.13 Å away), and lies 1.1 Å off the site.", "At a charge of −2 it can rearrange, but the best such structure that was found misses being stable by 0.51 eV where it comes nearest: it has 1 Al at 1.67 Å, where As had 1 Al at 2.47 Å and 3 In at 2.63 Å (of which 3 In are now 2.85 to 2.95 Å away), and lies 1.2 Å off the site, and one In atom has moved 0.9 Å towards the defect's site.", "The defect's own relaxation in DD-RSH-CAM gained 0.04 eV at +2, 0.05 eV at +1, 0.03 eV at 0, 0.04 eV at −1, 0.04 eV at −2, 0.04 eV at −3 and 0.04 eV at −4.", "The following capture's numbers are only for information, and aren't settled, since one of its two states isn't counted as stable. At a charge of +1 the defect can capture a hole from the valence-band top, which frees 0.77 eV. The atoms then move, by 9.0 amu^½ Å in mass-weighted distance, and give 0.75 eV to phonons, so the emission peaks at 0.02 eV. Of that relaxation, 0.05 eV is the correction for the cell's size, mostly for the ions' polarisation beyond it. The motion and its forces are only those within the cell. By the forces that set off that motion, the phonons' mean energy is 13 meV, and so the Huang–Rhys factor is 56. That makes the band 0.23 eV wide at half its height in the cold, and 0.47 eV at 300 K. The two states' parabolas cross 0.00 eV up, which is the classical barrier to capture without light. Any error in DD-RSH-CAM's gap passes into these energies. This capture is at the level (+2/+1), 0.77 eV above the valence-band top and 0.38 eV below the conduction-band bottom. That isn't among the levels above, since the state at a charge of +1 misses being stable by 0.30 eV where it comes nearest. In that state, with one unpaired electron and 45% of the atoms' spin on two In, it has 1 Al at 1.69 Å, where As had 1 Al at 2.47 Å and 3 In at 2.63 Å (of which 3 In are now 3.06 to 3.17 Å away), and lies 0.9 Å off the site."]}, "run_times": ["HSE06 single point, with a search for lower states, in our DFT code, 2 runs (48 atoms): 275 to 312 s each on 8 vCPUs (AMD EPYC, Intel Xeon).", "HSE06 relaxation, with a search for lower states, in our DFT code, 2 runs (48 atoms): 183 to 728 s each on 8 vCPUs (AMD EPYC, Intel Xeon).", "HSE06 band edges of the host in our DFT code, 2 runs (8 atoms): 13 to 16 s each on 16 vCPUs (AMD EPYC).", "HSE06 relaxation of the host's own cell in our DFT code (8 atoms): 22 s on 8 vCPUs (Intel Xeon).", "HSE06 relaxation, with a search for lower states, in our DFT code (48 atoms): 17 s on one H100.", "HSE06 relaxation, with a search for lower states, in our DFT code, 7 runs (48 atoms): 16 to 35 s each on one H200.", "DD-RSH-CAM single point, with a search for lower states, in our DFT code (48 atoms): 661 s on 8 vCPUs (Intel Xeon).", "DD-RSH-CAM relaxation, with a search for lower states, in our DFT code, 2 runs (48 atoms): 168 to 1,536 s each on 8 vCPUs (AMD EPYC, Intel Xeon).", "DD-RSH-CAM band edges of the host in our DFT code, 2 runs (8 atoms): 19 to 22 s each on 16 vCPUs (AMD EPYC).", "DD-RSH-CAM relaxation of the host's own cell in our DFT code (8 atoms): 57 s on 8 vCPUs (Intel Xeon).", "DD-RSH-CAM relaxation, with a search for lower states, in our DFT code, 8 runs (48 atoms): 24 to 35 s each on one H200.", "DD-RSH-CAM single point, with a search for lower states, in our DFT code (48 atoms): 15 s on one H200.", "HSE06 single point of a reference in our DFT code, 2 runs (2 atoms): 5 to 57 s each on 8 vCPUs (AMD EPYC).", "r²SCAN+rVV10 single point, with a search for lower states, in our DFT code, 3 runs (48 atoms): 44 to 55 s each on 8 vCPUs (AMD EPYC).", "r²SCAN+rVV10 single point of a reference in our DFT code, 2 runs (2 atoms): 4 to 6 s each on 8 vCPUs (AMD EPYC).", "G₀W₀ of the host in our DFT code (8 atoms): 11 s on 16 vCPUs (AMD EPYC).", "G₀W₀ of a doped supercell in our DFT code, 2 runs (48 atoms): 166 to 172 s each on 16 vCPUs (AMD EPYC)."]}